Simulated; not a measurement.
{"formula": "LaTmO3", "space_group": "Pnma", "property": "orbital make-up of the electronic states", "method": {"name": "r²SCAN, with Löwdin's projections of the states", "program": "our DFT code", "known_error": "In our tests on 61 crystals, our DFT code and VASP agreed within 0.05 eV on a centre and 1 point on a share nine times in ten, but another choice of orbitals often changes a share by 10 to 60% of itself, and typically moves a centre by 0.1 eV, or by 0.3 for an early metal's d and 0.7 for a metal's p."}, "notes": ["Our DFT code projects the states on free atoms' orbitals, made orthogonal by Löwdin's method, and our own script averages over energy, so counts and shares are approximate.", "A shell's centre is the mean energy of the middle 80% of its filled states, over all its element's atoms, and its marks are the means around their 10% and 90% points. Its count includes its share of the bonds, so a formally empty shell has one too.", "What a shell has below the lowest energy that is counted, as in the 2s bands of N, O and F, is left out, so its count can be short.", "Energies are from the valence-band top, and states are counted down to −12 eV. A shell may have gaps between its marks, so its centre is a mean and needn't be a level. Weight in a distant band can pull a mark far out, and the centre too.", "The shares of the highest filled and the lowest empty state are means over any states that are degenerate with them. Those within 0.3 eV can differ, since a flatter band nearby can outweigh that state.", "The rest of the states lies in shells that aren't named, such as most elements' outer s, or in no orbital, as between the atoms. Most metals' empty p shells aren't projected on, so their neighbours' counts and shares take in part of that weight.", "The d shells of La and Tm are wide enough to take in part of the neighbours' states, so their weight in the filled states can be too high.", "The f shell of La is empty in the free atom, so its count is mixed in from other states, and its weight in the filled states depends much on the projection.", "r²SCAN puts the empty f levels of La too low, so their share of the lowest empty states can be too high.", "The remaining notes are on the crystal's structure and ground state.", "Tm is calculated as trivalent, with its 4f electrons held in the core, so their moment and levels are left out. Its PAW file is pslibrary's, regenerated with an added f projector that was set by agreement with VASP.", "Tm's empty 4f level may really lie below the conduction band, and narrow the gap.", "The gap in r²SCAN is usually too narrow, unless a real 4f level lies inside it."], "caution": "The crystal's structure or ground state is in some doubt; see the notes after the results.", "structure": {"cell": {"a": 6.017, "b": 8.394, "c": 5.828}, "sites": [["La", "4c", 0.0487, 0.25, 0.4854], ["Tm", "4a", 0, 0, 0], ["O", "4c", 0.4485, 0.25, 0.6212], ["O", "8d", 0.196, 0.5645, 0.6944]], "relaxed_in": "r²SCAN", "starting_structure": "a calculated one from the Materials Project"}, "values": {"filled_shells": {"La 5d": {"electrons_per_atom": 1.2, "centre_eV": -1.84, "lower_mark_eV": -2.8, "upper_mark_eV": -0.8}, "La 4f": {"electrons_per_atom": 0.2, "centre_eV": -1.04, "lower_mark_eV": -2.2, "upper_mark_eV": -0.3}, "Tm 5d": {"electrons_per_atom": 1.2, "centre_eV": -1.95, "lower_mark_eV": -2.8, "upper_mark_eV": -0.9}, "O 2p": {"electrons_per_atom": 4.9, "centre_eV": -1.32, "lower_mark_eV": -2.6, "upper_mark_eV": -0.3}}, "shares_within_0.3_eV_of_the_valence_band_top_percent": {"O 2p": 92, "La 5d": 2, "La 4f": 1, "Tm 5d": 1, "the rest": 4}, "shares_within_0.3_eV_of_the_conduction_band_bottom_percent": {"La 4f": 64, "Tm 5d": 17, "La 5d": 14, "O 2p": 3, "the rest": 2}, "shares_of_the_highest_filled_state_percent": {"O 2p": 93, "La 5d": 1, "La 4f": 1, "Tm 5d": 1, "the rest": 4}, "shares_of_the_lowest_empty_state_percent": {"La 4f": 57, "Tm 5d": 30, "La 5d": 10, "O 2p": 1, "the rest": 1}}, "ground_state": {"method": "r²SCAN", "program": "our DFT code", "energy_above_hull_meV_per_atom": 0, "magnetic_order_without_4f_moments": "none"}, "notes_on_the_results": {"notes": ["The remaining notes are on the crystal's structure and ground state.", "Learned potentials relaxed some other structures of this formula and put them higher, and DFT didn't calculate them, so one may still be lower."]}, "run_times": {"this_property": ["Our DFT code, r²SCAN single point with density of states (20 atoms, 60 k-points, 630-point k-mesh for the density of states): 34 s on 16 vCPUs (AMD EPYC)."]}}